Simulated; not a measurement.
{"material": "amorphous SiO₂/largely crystalline HfO₂ with an oxide layer of 75% Be and 25% Li", "family": "dipole layers between amorphous silica and largely crystalline hafnia", "design": {"dopant": "Li", "codopant": "Be", "share": 75}, "added_cations_1e14_per_cm2": {"Be": 5.44, "Li": 1.81}, "method": "Learned potentials made this structure. NEP89 quenched the two films, and PET-MAD relaxed them, and then, with every mass set to 25 u, melted the middle of the stack at 5000 K, held it at 3200 K for 4.5 ps, cooled it to 1400 K in 9 ps and then to 100 K, and relaxed it. r²SCAN at 500 eV (PAW, Γ point, dipole correction) then relaxed it for up to 12 steps, towards 0.12 eV/Å. Atoms tagged 0 stayed where the potentials put them, and those tagged 2 moved as one body. The undoped stacks' and crystalline oxides' values were calculated beforehand in the DFT code, with the same PAW files. A threshold shift is the vacuum step of a blank, which is the same stack with a layer of HfO₂, less this stack's.", "check_against_measurements": "This method missed its check: for six elements, differences between mean shifts were 0.32 V off, where 0.25 was allowed and predicting no change gives 0.44. That supports a large change's direction, and not its size. The other quantities are unchecked. No measured shift was compared for Be. No measured shift was compared for Li.", "limits": "There is no silicon channel, gate metal or fixed charge, and the layer was put at the interface by hand. The potentials have no explicit long-range electrostatics. PET-MAD's energies favour large dipoles more than r²SCAN's do, so it probably exaggerates differences between layers. The slab's free faces can set its gap. The melt's height is fixed by an assumed volume for each oxide, which the added thickness mostly repeats.", "note": "This is one small glass. Its step scatters from glass to glass by 0.6 to 1.2 V, depending on the layer, so only the mean of many is a prediction. A state's shares are as the DFT code divides it among the atoms, and another division would give other shares.", "zero_of_the_shifts": "The blank only adds HfO₂ to HfO₂, which should shift nothing, yet its vacuum step lies 0.26 ± 0.05 V from that of the stack with no layer, for an unknown cause. So the zero of these shifts is unsure by about that much, and those from the blank were mostly more negative than the measured ones. This layer's mean shift is negative from the blank and positive from the stack with no layer, so the calculation doesn't show which way it moves a threshold.", "threshold_shift_of_all_cells_V": {"mean": -0.21, "standard_error": 0.079, "cells": 128, "mean_from_the_stack_with_no_layer": 0.055}, "r2SCAN": {"vacuum_step_hafnia_less_silica_eV": 0.158, "slab_gap_eV": 3.384, "highest_filled_state_shares": {"Si": 0.0, "O": 0.95, "Hf": 0.04, "Li": 0.0, "Be": 0.01}, "lowest_empty_state_shares": {"Si": 0.3, "O": 0.63, "Hf": 0.0, "Li": 0.07, "Be": 0.0}, "threshold_shift_V": -1.406, "largest_force_left_eV_per_angstrom": 0.18, "dopants": {"Be": {"effective_coordination_number": 3.42, "oxygen_bond_angstrom": 1.579, "share_of_its_oxygens_on_Si": 0.35, "share_of_its_oxygens_on_Hf": 0.76}, "Li": {"effective_coordination_number": 1.99, "oxygen_bond_angstrom": 1.884, "share_of_its_oxygens_on_Si": 0.75, "share_of_its_oxygens_on_Hf": 0.25}}, "Si_O_Si_bridges": 42, "oxygens_on_one_Si": 12, "O_O_bonds": 0}, "structure_from_the_learned_potentials": {"cell_angstrom": [10.5, 10.5, 28.0], "elements": "Si O O O O O O Si O Si O O Si O Si Si O O O O O O O Si O Si Si Si O Si O O Si O Si O O O Si Si O O O O O O Si Si O O O O O O Si Si O O O O O Si Si O O O O Si O Si O Si Hf O O Hf O O Hf Hf Hf O O Hf O O Hf O O O O O O Hf Hf O O Hf O O O O O O O O Hf O O Hf O O Hf Hf O O Hf O O O O O O Hf O Hf O O O Hf O O O Hf Hf Hf Hf O O O O O Hf Hf Li Li Be Be Be O O O O Be Be Be O O O", "tags": "111010101010111010011001010101100011111010010110000111001101001101000001211112221112221121212212111211121112221221221211222121111212212121212222111111111111111", "positions_angstrom": [[3.094, 0.826, 11.225], [9.785, 2.088, 11.874], [6.9, 6.874, 16.166], [4.388, 4.452, 6.332], [1.955, 8.409, 9.222], [7.135, 4.186, 6.265], [1.085, 4.085, 11.943], [8.097, 5.47, 6.64], [1.891, 1.611, 11.934], [2.338, 1.19, 6.076], [6.32, 1.291, 10.057], [5.652, 2.505, 7.709], [5.412, 7.586, 9.888], [6.823, 6.809, 10.051], [5.951, 1.478, 11.637], [0.326, 8.301, 8.701], [4.843, 7.271, 18.148], [5.387, 7.601, 8.31], [7.51, 8.94, 7.243], [8.121, 8.788, 11.856], [5.987, 2.995, 12.018], [2.685, 3.723, 8.044], [7.8, 0.941, 7.834], [1.276, 4.234, 13.569], [9.202, 10.196, 5.688], [7.692, 9.729, 13.1], [0.176, 9.542, 6.019], [7.939, 5.343, 12.129], [9.549, 5.746, 5.94], [0.698, 2.599, 11.355], [9.211, 6.382, 11.917], [5.148, 8.707, 6.048], [6.307, 1.23, 8.481], [0.181, 9.492, 7.633], [10.498, 9.505, 13.981], [4.42, 2.133, 15.036], [9.902, 8.195, 10.01], [3.882, 6.951, 10.336], [7.324, 5.373, 9.371], [5.132, 10.328, 6.304], [4.481, 0.858, 12.012], [1.743, 5.409, 6.104], [5.978, 4.854, 8.546], [2.627, 3.479, 14.05], [0.517, 6.892, 7.911], [3.345, 1.628, 9.788], [3.201, 8.574, 10.236], [0.481, 6.482, 6.337], [0.49, 7.967, 5.551], [2.345, 2.781, 5.619], [3.814, 0.568, 5.759], [4.828, 9.065, 10.263], [0.095, 8.564, 12.622], [7.008, 0.539, 12.462], [2.765, 4.144, 6.474], [6.256, 7.944, 6.979], [7.842, 4.591, 10.645], [6.63, 6.126, 12.58], [8.501, 5.274, 8.216], [6.954, 8.919, 14.254], [6.557, 0.323, 5.641], [7.849, 10.387, 6.572], [6.053, 7.979, 15.284], [8.129, 4.133, 13.189], [1.267, 0.123, 5.447], [0.974, 2.668, 9.721], [5.297, 0.058, 7.93], [2.272, 2.344, 8.79], [1.971, 1.234, 7.66], [5.749, 4.013, 7.155], [7.004, 6.656, 6.36], [9.479, 7.942, 11.602], [10.004, 2.274, 22.118], [3.002, 10.476, 16.254], [9.896, 2.75, 18.271], [3.418, 5.671, 18.401], [10.068, 6.746, 17.544], [3.606, 4.023, 22.545], [2.163, 7.522, 21.023], [4.754, 5.771, 22.111], [2.499, 1.33, 15.074], [7.101, 0.603, 18.96], [1.912, 0.437, 18.989], [10.002, 5.774, 22.126], [6.004, 5.772, 20.526], [6.046, 0.521, 22.492], [1.53, 2.267, 18.296], [3.466, 2.414, 17.866], [8.854, 7.525, 22.553], [5.287, 4.466, 14.088], [8.857, 0.53, 22.553], [9.791, 10.479, 18.391], [8.855, 4.022, 22.548], [4.752, 9.269, 22.116], [3.102, 8.91, 17.474], [0.753, 9.267, 20.541], [1.182, 5.754, 14.086], [9.962, 4.828, 18.407], [10.203, 8.518, 15.264], [0.797, 4.025, 22.491], [1.22, 2.184, 16.315], [6.443, 1.973, 16.952], [10.454, 4.548, 16.51], [3.281, 9.27, 20.729], [7.456, 7.66, 18.84], [2.632, 9.748, 11.202], [1.095, 6.354, 15.985], [8.533, 2.275, 20.729], [0.797, 0.524, 22.491], [7.419, 7.524, 21.019], [1.216, 0.016, 14.124], [3.605, 7.522, 22.544], [10.004, 9.273, 22.128], [6.519, 6.003, 17.972], [8.532, 9.276, 20.742], [3.278, 5.772, 20.728], [8.848, 2.266, 13.737], [0.76, 2.273, 20.536], [1.792, 4.206, 18.954], [5.124, 4.574, 18.218], [0.752, 5.776, 20.539], [3.284, 2.271, 20.734], [6.046, 4.028, 22.491], [5.18, 1.857, 18.492], [3.606, 0.52, 22.547], [6.299, 9.278, 18.181], [1.016, 9.017, 17.689], [5.32, 8.986, 16.336], [2.441, 7.39, 18.922], [7.42, 0.525, 21.025], [4.623, 10.41, 18.431], [8.531, 5.775, 20.738], [6.045, 7.518, 22.487], [8.514, 1.313, 17.553], [7.417, 4.025, 21.019], [9.618, 8.7, 17.204], [4.752, 2.272, 22.124], [9.189, 2.005, 15.76], [6.006, 2.278, 20.541], [7.978, 4.656, 18.554], [0.796, 7.524, 22.501], [6.006, 9.268, 20.534], [2.168, 4.021, 21.018], [2.169, 0.521, 21.02], [3.345, 7.914, 14.38], [3.709, 5.207, 9.5], [10.46, 3.081, 15.844], [5.918, 2.077, 15.48], [4.136, 3.534, 14.401], [0.09, 3.302, 14.221], [9.081, 10.413, 13.746], [2.571, 5.333, 16.699], [6.94, 2.337, 14.381], [0.688, 9.925, 18.944], [5.583, 5.902, 13.664], [6.412, 3.525, 13.432], [2.495, 7.804, 15.938], [5.002, 7.188, 14.334], [7.894, 9.797, 16.914]]}, "structure_after_r2SCAN": {"cell_angstrom": [10.5, 10.5, 28.0], "elements": "Si O O O O O O Si O Si O O Si O Si Si O O O O O O O Si O Si Si Si O Si O O Si O Si O O O Si Si O O O O O O Si Si O O O O O O Si Si O O O O O Si Si O O O O Si O Si O Si Hf O O Hf O O Hf Hf Hf O O Hf O O Hf O O O O O O Hf Hf O O Hf O O O O O O O O Hf O O Hf O O Hf Hf O O Hf O O O O O O Hf O Hf O O O Hf O O O Hf Hf Hf Hf O O O O O Hf Hf Li Li Be Be Be O O O O Be Be Be O O O", "tags": "111010101010111010011001010101100011111010010110000111001101001101000001211112221112221121212212111211121112221221221211222121111212212121212222111111111111111", "positions_angstrom": [[3.187, 0.916, 11.227], [9.99, 2.306, 11.898], [7.251, 7.135, 16.21], [4.388, 4.452, 6.332], [1.942, 8.47, 9.245], [7.135, 4.186, 6.265], [1.424, 4.317, 11.846], [8.097, 5.47, 6.64], [2.087, 1.81, 11.997], [2.338, 1.19, 6.076], [6.347, 1.329, 10.046], [5.652, 2.505, 7.709], [5.315, 7.545, 9.885], [6.709, 6.765, 10.109], [6.057, 1.539, 11.639], [0.326, 8.301, 8.701], [5.45, 7.585, 18.321], [5.387, 7.601, 8.31], [7.51, 8.94, 7.243], [8.289, 8.849, 11.914], [6.169, 3.056, 12.011], [2.685, 3.723, 8.044], [7.8, 0.941, 7.834], [1.594, 4.529, 13.522], [9.202, 10.196, 5.688], [7.848, 9.846, 13.107], [0.176, 9.542, 6.019], [8.174, 5.467, 12.132], [9.549, 5.746, 5.94], [0.898, 2.782, 11.386], [9.487, 6.452, 11.915], [5.148, 8.707, 6.048], [6.307, 1.23, 8.481], [0.181, 9.492, 7.633], [10.655, 9.667, 14.009], [4.69, 2.315, 14.917], [9.955, 8.247, 10.034], [3.767, 7.024, 10.459], [7.304, 5.378, 9.384], [5.132, 10.328, 6.304], [4.567, 0.95, 12.014], [1.743, 5.409, 6.104], [5.978, 4.854, 8.546], [2.971, 3.79, 13.918], [0.517, 6.892, 7.911], [3.37, 1.632, 9.759], [3.177, 8.665, 10.264], [0.481, 6.482, 6.337], [0.49, 7.967, 5.551], [2.345, 2.781, 5.619], [3.814, 0.568, 5.759], [4.807, 9.073, 10.225], [0.263, 8.698, 12.652], [7.069, 0.533, 12.393], [2.765, 4.144, 6.474], [6.256, 7.944, 6.979], [7.981, 4.716, 10.661], [6.962, 6.332, 12.668], [8.501, 5.274, 8.216], [7.128, 9.086, 14.291], [6.557, 0.323, 5.641], [7.849, 10.387, 6.572], [6.291, 8.15, 15.346], [8.351, 4.237, 13.17], [1.267, 0.123, 5.447], [1.036, 2.738, 9.755], [5.297, 0.058, 7.93], [2.272, 2.344, 8.79], [1.971, 1.234, 7.66], [5.749, 4.013, 7.155], [7.004, 6.656, 6.36], [9.649, 8.038, 11.654], [10.475, 2.644, 22.031], [3.257, 10.872, 16.09], [10.337, 3.03, 18.16], [3.823, 6.062, 18.313], [10.444, 6.983, 17.537], [4.077, 4.393, 22.457], [2.634, 7.892, 20.936], [5.225, 6.141, 22.024], [2.716, 1.629, 14.834], [7.451, 0.967, 18.897], [2.278, 0.732, 18.839], [10.473, 6.143, 22.039], [6.475, 6.142, 20.439], [6.517, 0.891, 22.405], [1.974, 2.6, 18.163], [3.882, 2.764, 17.765], [9.325, 7.894, 22.466], [5.665, 4.59, 14.087], [9.328, 0.9, 22.466], [10.068, 10.78, 18.399], [9.326, 4.392, 22.461], [5.224, 9.639, 22.029], [3.248, 9.397, 17.357], [1.224, 9.637, 20.454], [1.526, 6.062, 13.987], [10.404, 5.093, 18.353], [10.383, 8.7, 15.306], [1.268, 4.395, 22.404], [1.621, 2.543, 16.183], [6.779, 2.295, 16.857], [10.821, 4.854, 16.412], [3.752, 9.64, 20.642], [8.064, 8.067, 18.72], [2.648, 9.869, 11.214], [1.35, 6.745, 15.918], [9.004, 2.644, 20.642], [1.268, 0.893, 22.404], [7.89, 7.894, 20.932], [1.31, 0.258, 14.109], [4.077, 7.891, 22.456], [10.476, 9.643, 22.041], [6.959, 6.27, 18.044], [9.003, 9.646, 20.655], [3.749, 6.142, 20.64], [9.137, 2.426, 13.772], [1.231, 2.642, 20.448], [2.21, 4.562, 18.843], [5.511, 4.91, 18.165], [1.223, 6.146, 20.452], [3.756, 2.64, 20.647], [6.518, 4.398, 22.404], [5.583, 2.213, 18.436], [4.077, 0.89, 22.46], [6.553, 9.546, 18.15], [1.219, 9.283, 17.677], [5.505, 9.163, 16.35], [2.944, 7.809, 18.813], [7.891, 0.894, 20.938], [4.97, 10.784, 18.344], [9.002, 6.145, 20.651], [6.517, 7.888, 22.4], [8.853, 1.616, 17.529], [7.888, 4.395, 20.932], [9.755, 8.93, 17.338], [5.224, 2.642, 22.036], [9.561, 2.303, 15.723], [6.478, 2.648, 20.454], [8.4, 4.87, 18.616], [1.267, 7.894, 22.414], [6.478, 9.638, 20.447], [2.639, 4.391, 20.931], [2.64, 0.89, 20.933], [3.638, 7.943, 14.347], [2.618, 5.444, 10.67], [10.817, 3.388, 15.781], [6.179, 2.251, 15.412], [4.459, 3.732, 14.349], [0.425, 3.57, 14.122], [9.234, 10.571, 13.712], [2.933, 5.839, 16.617], [7.226, 2.367, 14.297], [0.998, 10.255, 18.898], [5.949, 6.04, 13.754], [6.703, 3.597, 13.381], [2.684, 8.256, 15.805], [5.284, 7.26, 14.442], [8.155, 10.113, 16.859]]}, "run_times": ["melt and quench of 2 cells with the learned potential PET-MAD, 64 runs (159 atoms): 2,230 to 5,603 s each on 4 vCPUs (AMD EPYC, Intel Xeon).", "r²SCAN relaxation, 128 runs (159 atoms): 107 to 1,411 s each on 16 vCPUs (AMD EPYC, Intel Xeon).", "HSE06 single point, 4 runs (159 atoms): 487 to 757 s each on 16 vCPUs (AMD EPYC, Intel Xeon)."]}